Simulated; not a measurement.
{"formula": "ZnTaNbO6", "space_group": "P2_12_12", "property": "spin–orbit splittings at the band edges", "method": {"name": "r²SCAN with spin–orbit coupling", "program": "dft", "known_error": "In our tests on 11 semiconductors with no atom heavier than tellurium, r²SCAN's split-off energies were typically 5% under the measured ones (in Carrier and Wei, arXiv:cond-mat/0403409), while its gaps are usually too narrow, and its spin splittings have had only one test against measurement (Sakano et al., arXiv:1205.3005)."}, "notes": ["The bands, and so the gap, were made self-consistent with spin–orbit coupling, with no atom moved.", "Coordinates of k are in the reciprocal axes of the conventional cell.", "The remaining notes are on the crystal's structure and ground state.", "In a wide-gap oxide of Ti, V, Nb, Ta, Mo or W, the gap in r²SCAN is typically 0 to 15% below the measured edge of absorption, by our tests."], "structure": {"cell": {"a": 5.029, "b": 14.191, "c": 5.734}, "sites": [["Zn", "2a", 0, 0, 0.0753], ["Zn", "2b", 0, 0.5, 0.5899], ["Ta", "4c", 0.0059, 0.3392, 0.0727], ["Nb", "4c", 0.0057, 0.1589, 0.566], ["O", "4c", 0.1628, 0.0792, 0.3651], ["O", "4c", 0.1637, 0.4202, 0.8691], ["O", "4c", 0.1652, 0.7437, 0.3739], ["O", "4c", 0.1701, 0.7548, 0.8752], ["O", "4c", 0.1791, 0.096, 0.8525], ["O", "4c", 0.1792, 0.4039, 0.3563]], "relaxed_in": "r²SCAN", "starting_structure": "a guess, made by putting other elements into another crystal's structure, and relaxing or resizing it with learned potentials"}, "values": {"r²SCAN_gap_without_the_coupling_eV": 3.91, "r²SCAN_gap_with_the_coupling_eV": 3.89, "valence_top_at": "near k = (0.27, 0, 0.25)", "conduction_bottom_at": "near k = (0.33, 0.17, 0.5)", "valence_spin_splitting_meV": 11, "conduction_spin_splitting_meV": 41}, "ground_state": {"method": "r²SCAN", "program": "dft", "energy_above_hull_meV_per_atom": 0, "magnetic_order": "none"}, "notes_on_the_results": {"notes": ["Without the coupling, neither edge is a threefold level that lies clear of the other bands, so no split-off energy is given.", "Spins at the valence edge: the band's two branches lie 11 meV apart. The edge is a valley away from the k-points at which time reversal makes them meet, so it has no linear coefficient.", "Spins at the conduction edge: the band's two branches lie 41 meV apart. The edge is a valley away from the k-points at which time reversal makes them meet, so it has no linear coefficient. Of such points the band comes nearest to the edge at the zone-boundary point k = (0.5, 0, 0), 22 meV higher, near which its branches part by 2αk, with α of 0.28 eV Å along [1 0 0] and next to nothing across it."]}, "run_times": {"this_property": ["r²SCAN+SOC single point with band energies (36 atoms, 24 k-points, with a search for the band edges over many further k-points): 2.5 min on 16 vCPUs (AMD EPYC)."]}}